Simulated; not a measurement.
{"series": "Fluorite oxides with 2 Sc on cation sites and 1 anion vacancy, in a cell of 32 formula units, as a (111) film at +3% strain", "what_changes": "the host", "about": "These values are gathered from the members' own records, and the series may have further members that aren't given here. A pair of members is compared in the methods that have both. The methods disagree on it if two put it in opposite orders, each by more than any stated margin, and it's otherwise too close to tell if one is within that margin. Signs are counted likewise. A percentage is null where the mean size is within the margin. Agreement between methods doesn't show that they're right.", "quantities": [{"quantity": "the monoclinic (P2₁/c) phase's energy over that of the polar phase in the film's named orientation, in meV per formula unit"}, {"quantity": "the tetragonal (P4₂/nmc) phase's energy over that of the polar phase in the film's named orientation, in meV per formula unit"}, {"quantity": "the best-oriented polar phase's energy over that of the polar phase in the film's named orientation, in meV per formula unit"}, {"quantity": "the polar phase's gap, in eV", "methods_and_checks": ["DFT, from structures that the learned potential PET-MAD proposed. Each semilocal functional has its own relaxations, and any other method is a single point on those of r²SCAN+rVV10. A film is a bulk cell, strained from its own composition's stress-free polar phase. The gap counts a defect's level. The nearest checks against measurements follow. The HSE06 gap, against a film of Hf0.5Zr0.5O2: 6% too high on 1 value (mark 10%). This met our marks."], "members": [{"member": "Hf0.5Zr0.5O2", "r²SCAN+rVV10": 3.96, "r²SCAN": 4.04, "PBEsol": 3.59, "LDA": 3.55, "HSE06": 5.11}, {"member": "HfO2", "r²SCAN+rVV10": 4.04, "r²SCAN": 4.16, "PBEsol": 3.67, "LDA": 3.61, "HSE06": 5.21}, {"member": "ZrO2", "note": "Its own record lists a doubt. The cell that is listed as the polar phase is strongly distorted, and lies 27% of the way to the tetragonal phase.", "r²SCAN+rVV10": 3.94, "r²SCAN": 4.03, "PBEsol": 3.56, "LDA": 3.52, "HSE06": 5.07}], "agreement": {"margin": 0.03, "all methods": {"on_each_member's_sign": {"agree": 3, "disagree": 0}, "on_each_pair's_order": {"agree": 2, "disagree": 0, "too_close_to_tell": 1}}, "r²SCAN against r²SCAN+rVV10": {"on_each_member's_sign": {"agree": 3, "disagree": 0}, "on_each_pair's_order": {"agree": 2, "disagree": 0, "too_close_to_tell": 1}, "mean_difference": 0.0967, "mean_absolute_difference_as_percent_of_the_mean_size": 2.4, "mean_absolute_difference_in_changes_between_members_as_percent_of_their_mean_size": 40.0}, "PBEsol against r²SCAN+rVV10": {"on_each_member's_sign": {"agree": 3, "disagree": 0}, "on_each_pair's_order": {"agree": 2, "disagree": 0, "too_close_to_tell": 1}, "mean_difference": -0.373, "mean_absolute_difference_as_percent_of_the_mean_size": 9.4, "mean_absolute_difference_in_changes_between_members_as_percent_of_their_mean_size": 10.0}, "LDA against r²SCAN+rVV10": {"on_each_member's_sign": {"agree": 3, "disagree": 0}, "on_each_pair's_order": {"agree": 2, "disagree": 0, "too_close_to_tell": 1}, "mean_difference": -0.42, "mean_absolute_difference_as_percent_of_the_mean_size": 10.6, "mean_absolute_difference_in_changes_between_members_as_percent_of_their_mean_size": 20.0}, "HSE06 against r²SCAN+rVV10": {"on_each_member's_sign": {"agree": 3, "disagree": 0}, "on_each_pair's_order": {"agree": 2, "disagree": 0, "too_close_to_tell": 1}, "mean_difference": 1.15, "mean_absolute_difference_as_percent_of_the_mean_size": 28.9, "mean_absolute_difference_in_changes_between_members_as_percent_of_their_mean_size": 40.0}}}, {"quantity": "the barrier to uniform reversal by the tetragonal structure, in meV per formula unit"}, {"quantity": "the barrier to uniform reversal across the cation planes, in meV per formula unit"}, {"quantity": "the barrier on the lowest free path found, in meV per formula unit"}, {"quantity": "the polarisation that reverses by the tetragonal structure, in μC/cm²", "methods_and_checks": ["DFT, from structures that the learned potential PET-MAD proposed. Each semilocal functional has its own relaxations, and any other method is a single point on those of r²SCAN+rVV10. A film is a bulk cell, strained from its own composition's stress-free polar phase. The nearest checks against measurements follow, for r²SCAN+rVV10. The polarisation by the tetragonal route, against spontaneous ones inferred from Y-doped HfO2 films: 12% off on 3 values (mark 20%). This met our marks. That polarisation, against √3 times the remanent one of (111) HfO2 films with Ce, Y or Zr: 2.1 times as large on 5 values (mark 20%); the changes are 46% off; 2 of 2 go the right way. This missed our marks. A remanent value counts only the part of a film that is polar and switches."], "members": [{"member": "Hf0.5Zr0.5O2", "r²SCAN+rVV10": 39.8, "r²SCAN": 36.8, "PBEsol": 40.6, "LDA": 43.6}, {"member": "HfO2", "r²SCAN+rVV10": 40.7, "r²SCAN": 37.4, "PBEsol": 41.3, "LDA": 44.8}, {"member": "ZrO2", "note": "Its own record lists a doubt. The cell that is listed as the polar phase is strongly distorted, and lies 27% of the way to the tetragonal phase.", "r²SCAN": 34.1, "PBEsol": 38.8, "LDA": 41.6}]}, {"quantity": "the polarisation that reverses across the cation planes, in μC/cm²", "methods_and_checks": ["DFT, from structures that the learned potential PET-MAD proposed. Each semilocal functional has its own relaxations, and any other method is a single point on those of r²SCAN+rVV10. A film is a bulk cell, strained from its own composition's stress-free polar phase. The nearest checks against measurements follow, for r²SCAN+rVV10. The polarisation by the tetragonal route, against spontaneous ones inferred from Y-doped HfO2 films: 12% off on 3 values (mark 20%). This met our marks. That polarisation, against √3 times the remanent one of (111) HfO2 films with Ce, Y or Zr: 2.1 times as large on 5 values (mark 20%); the changes are 46% off; 2 of 2 go the right way. This missed our marks. A remanent value counts only the part of a film that is polar and switches."], "members": [{"member": "Hf0.5Zr0.5O2", "r²SCAN+rVV10": 74.0, "r²SCAN": 76.7, "PBEsol": 73.8, "LDA": 72.7}, {"member": "HfO2", "r²SCAN+rVV10": 74.0, "r²SCAN": 76.6, "PBEsol": 73.7, "LDA": 72.4}, {"member": "ZrO2", "note": "Its own record lists a doubt. The cell that is listed as the polar phase is strongly distorted, and lies 27% of the way to the tetragonal phase.", "r²SCAN": 79.3, "PBEsol": 75.4, "LDA": 74.5}]}]}